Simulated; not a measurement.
{"formula": "K3InU3S8", "space_group": "R-3m", "property": "magnetic ground state among collinear orders", "method": {"name": "r²SCAN+rVV10", "program": "dft", "known_error": "On compounds of Ce, Yb and the actinides in our tests, it told rightly whether a magnet has a net moment or is an antiferromagnet in 29 of 41, and gave moments to 30 of 43 that have no magnetic order. Its competing phases and elements may have used any of our builds. Put on one zero, their energies agreed within 0.13 meV per atom in nine of ten, but about one magnetic run in fifty ended in another state."}, "notes": ["The moments are spins alone, and a site's is that within a sphere whose radius is about 0.4 of its atom's shortest bond.", "A label such as S1 counts that element's sites, in the structure's order.", "The values with spin–orbit coupling rest on a further run, with no atom moved and the spins started along c. All the others leave it out. A small change in an actinide's spin doesn't show that the coupling matters little.", "The polarisation is averaged over about 0.1 eV.", "A partly filled 5f shell has several states in r²SCAN, and a calculation can end in one that is up to 0.1 eV per atom above the lowest, with another gap and another ranking of the magnetic orders.", "The moments on uranium are the spins alone, without the orbital moment, which opposes the spin and is usually as large or larger. The real moments on uranium, and their order, may be quite different, or they may vanish.", "r²SCAN+rVV10 can give a metal moments that are too large, or that the real one lacks, and can choose the wrong order."], "caution": "Some of these results are doubtful; see the notes after them.", "values": {"magnetic_order": "ferromagnetic", "kind_of_order_is_decided_in_this_method": false, "net_moment_μB_per_formula_unit": 7.79, "magnetisation_T": 0.22, "site_moments_μB": {"U": 2.3, "S1": -0.05, "S2": -0.04}, "spin_polarisation_at_fermi_level_percent": 79, "with_spin_orbit": {"sizes_of_spin_moments_μB": {"U": 2.15}, "net_spin_moment_μB_per_formula_unit": 7.53}, "without_it_on_the_same_k_points": {"sizes_of_spin_moments_μB": {"U": 2.3}, "net_spin_moment_μB_per_formula_unit": 7.88}, "list_of_orders": [{"order": "spins opposed in none of the U–U pairs at 4.03 Å and all at 7.71 Å", "energy_meV_per_magnetic_atom": 0.0}, {"order": "parallel spins", "energy_meV_per_magnetic_atom": 0}, {"order": "spins opposed in 1/3 of the U–U pairs at 4.03 Å and 2/3 at 7.71 Å", "energy_meV_per_magnetic_atom": 61}, {"order": "spins opposed in 1/3 of the U–U pairs at 4.03 Å and 5/6 at 7.71 Å", "energy_meV_per_magnetic_atom": 62}]}, "structure": {"cell": {"a": 8.058, "c": 22.058}, "sites": [["K", "9d", 0.5, 0, 0.5], ["In", "3a", 0, 0, 0], ["U", "9e", 0.5, 0, 0], ["S", "6c", 0, 0, 0.2646], ["S", "18h", 0.1699, 0.8301, 0.6003]], "relaxed_in": "r²SCAN+rVV10", "starting_structure": "a calculated one from the Alexandria database"}, "ground_state": {"method": "r²SCAN+rVV10", "program": "dft", "energy_above_hull_meV_per_atom": 46}, "notes_on_the_results": {"notes": ["By their coarse meshes of k-points, the list's energies can be several meV off.", "The magnetic order is undecided, since the lowest states are too close to rank with confidence. One of them has opposed spins and no net moment, and the values are for another.", "No state is clearly lower than this one, of those found from seven collinear starts. The list's distances and energies, per U, are from rougher runs with fewer k-points, on the structure relaxed from parallel spins. With the full k-points, and relaxed only where that promised a gain, the best other state lies 0.3 meV per U lower. That is so slight that parallel spins are shown by convention. The list leaves out further states, from +80 up.", "It isn't a half-metal: the minority spin has a gap of 2.03 eV, but the Fermi level lies 0.28 eV above it. r²SCAN puts the filled 5f levels of uranium too high and the empty ones too low, which can close a gap, and then makes its magnetic order and spin polarisation unreliable."]}}